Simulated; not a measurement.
{"fragment": "CH3C(CH)NH", "formula": "C3H5N", "face": "NiAl(110)", "about": "Part of a network of reactions for the thermal atomic layer deposition of NiAl on itself. The slab was cut from the crystal at rev-vdW-DF2's lattice (a = 2.881 Å), and is 6.2 Å thick, with its lowest 50% of atoms held and Al and Ni outermost. In rev-vdW-DF2 it had the lowest surface energy of 8 endings of 5 low-index faces that aren't polar, each in its smallest cell, at chemical potentials midway between those of the film's equilibria with its two neighbouring solids. In rev-vdW-DF2's tests of this slab with Cl, CO and an adatom, a finer k-mesh than the energies' moved an energy of adsorption by up to 0.02 eV (1.2%), a wider cell (where the site was the same) by 0.01 eV (1.1%), and more held layers by 0.04 eV (2.9%), where the percentages are of those energies' mean size.", "method": "Plane-wave PAW DFT. rev-vdW-DF2 made the structures and vibrations, from starts that learned potentials proposed, and r²SCAN+rVV10, optB88-vdW and RPBE are single points on those structures. optB88-vdW is close kin to rev-vdW-DF2, so their agreement shows little, and RPBE has no dispersion, so it binds large fragments too weakly. A star marks what is adsorbed. Each fragment is alone in its cell on a clean face, where a film that grows is crowded and rough. Energies are electronic, with no zero-point energy unless they say so. The slab is Al32Ni32, with its lowest 32 atoms held, in a cell of 0.94 nm² by 25 Å, with a dipole correction. Its k-mesh is 2×2 shifted for structures and 3×3 for energies, which are extrapolated from a Gaussian smearing of 0.2 eV. Each energy had a search for lower electronic states. rev-vdW-DF2's also tested for a magnet, and the other methods have spin only where it found one. Free molecules and solids were relaxed in rev-vdW-DF2 too, in cells and meshes of their own, and each method has one cutoff for them and the slab. Atoms count as bonded within 1.22 times the sum of their covalent radii plus 0.1 Å, and hollows of different stacking aren't told apart. Wavenumbers are with the slab held still, so by the reduced mass the stretch of a bond to one of its atoms is too low, by up to about half where that atom is much the lighter.", "search": "The learned potential PET-MAD relaxed 112 starts, which were made by docking it at random sites. It then tried 64 changes to the lowest. Another learned potential relaxed 144 more starts. DFT relaxed 5 of the proposed structures.", "known_errors": ["Against 9 binding energies of H, O and small molecules on Ru, Rh and Ir, derived from measurements, the mean absolute error was 0.33 eV (29% of the mean size) in rev-vdW-DF2, 0.49 (43%) in r²SCAN+rVV10, 0.33 (29%) in optB88-vdW and 0.29 (25%) in RPBE. In rev-vdW-DF2, all of them were too strong. RPBE's error is mostly that of NH₃ and two alkanes, which it binds too weakly or not at all. In rev-vdW-DF2, 7 differences between them of over 0.2 eV (0.61 on average) were 25% off, and 100% had the right sign. So rev-vdW-DF2 missed our pass mark (0.2 eV and 25%, with differences under 50% off and 85% right in sign). Trends between faces are barely tested. No measured case had a halogen, a precursor or a large ligand, or was on Mo or a compound.", "A random 75 early fragments were searched again, about three times as hard and from another seed. In rev-vdW-DF2 that found a state over 0.1 eV lower (3% of a mean formation energy) in 6 of them, by at most 0.8 eV. The larger ones among them had had about 50 to 65 starts on PET-MAD, where later ones have 112."], "first_starts_that_became_something_else_on_PET-MAD": {"cyclo[C(CH3)CHNH]*": 2}, "formation_energy_eV": {"reaction": "3 CH4(g) + NH3(g) → CH3C(CH)NH* + 5 H2(g)", "rev-vdW-DF2": 2.67, "r²SCAN+rVV10": 2.97, "optB88-vdW": 2.57, "RPBE": 3.92, "range": "1.35 eV, 45% of their mean size (0.40 eV without RPBE)", "signs": "agree"}, "in_rev-vdW-DF2": {"bonded": "C to 1 Al and 1 Ni; N to 1 Al", "bonds_to_the_slab_Å": {"C1–Ni(s)": [2.0], "C1–Al(s)": [2.07], "N8–Al(s)": [1.9]}, "own_bonds_Å": {"C1–H2": 1.1, "C1–C3": 1.42, "C3–C4": 1.5, "C4–H5": 1.1, "C4–H6": 1.1, "C4–H7": 1.1, "C3–N8": 1.33, "N8–H9": 1.02}, "bader_charge_e": -1.18, "bader_charges_e": {"C1": -0.74, "H2": 0.0, "C3": 0.52, "C4": 0.02, "H5": 0.01, "H6": 0.02, "H7": 0.03, "N8": -1.41, "H9": 0.36}, "work_function_eV": {"clean": 4.89, "with_it": 4.02}, "d_band_centre_of_the_bonded_atoms_when_clean_eV": -1.53, "largest_move_of_a_slab_atom_Å": 0.18, "poses_and_their_eV_above_it_on_the_structures_mesh": [["C to 1 Al and 1 Ni; N to 1 Al", 0.0], ["C to 1 Al and 1 Ni; N to 1 Al and 1 Ni", 0.05], ["C to 1 Al and 1 Ni; N to 1 Al and 1 Ni", 0.08]], "structure_Å": "C1 0.00 0.00 1.56; H2 0.07 0.95 2.10; C3 0.02 -1.12 2.43; C4 0.23 -0.93 3.91; H5 0.73 -1.80 4.36; H6 0.82 -0.03 4.11; H7 -0.75 -0.81 4.41; N8 -0.15 -2.35 1.95; H9 -0.01 -3.11 2.62; Al(s) 1.44 -0.20 0.08; Ni(s) -1.11 -0.05 -0.10; Al(s) -0.32 -2.62 0.08"}, "run_times": ["a search for a fragment's poses with the learned potential PET-MAD (73 atoms): 425 s on 16 vCPUs (AMD EPYC).", "relaxations with a learned potential, and not DFT (73 atoms): 15 s on one shared H100.", "rev-vdW-DF2 relaxation of a slab, 6 runs (64 to 73 atoms): 23 to 157 s each on 16 vCPUs (AMD EPYC, Intel Xeon).", "rev-vdW-DF2 single point on a slab, with a search for lower electronic states, 4 runs (64 to 73 atoms): 12 to 817 s each on 16 vCPUs (AMD EPYC, Intel Xeon).", "r²SCAN+rVV10 single point on a slab, with a search for lower electronic states, 2 runs (64 to 73 atoms): 68 to 97 s each on 16 vCPUs (AMD EPYC).", "optB88-vdW single point on a slab, with a search for lower electronic states, 2 runs (64 to 73 atoms): 25 to 34 s each on 16 vCPUs (AMD EPYC).", "RPBE single point on a slab, with a search for lower electronic states, 2 runs (64 to 73 atoms): 17 to 37 s each on 16 vCPUs (AMD EPYC, Intel Xeon).", "rev-vdW-DF2 force constants of an adsorbate by finite differences in the DFT code, 2 runs (73 atoms): 522 to 879 s each on 16 vCPUs (Intel Xeon)."]}